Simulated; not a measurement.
{"formula": "Ba2TiO3(TeO3)", "space_group": "R3", "property": "phonon spectrum", "method": {"name": "harmonic phonons by finite displacements in r²SCAN", "program": "The DFT code for the forces and phonopy 4.13 for the interpolation, with our own scripts for the force constants and sums", "known_error": "In our tests of r²SCAN on insulators without moments, the highest optical frequency at Γ, without any longitudinal shift, was typically 1.3% from the measured one (91 crystals) and the entropy at 298 K 1.2% (62), with nine in ten within about 6 and 4%, but one soft polar mode was 30% too low."}, "notes": ["The force constants are from frozen waves at 4 distinct wavevectors, on a superlattice that is at least 11 Å across.", "The LO–TO splitting is from Born charges and ε∞ found by perturbation theory with r²SCAN.", "The optical frequencies at Γ are without the shift of the longitudinal modes.", "The sums over the modes are given whether or not the crystal survives to each temperature, and leave out anharmonicity and thermal expansion.", "An instability between the calculated wavevectors could be missed, as could a weak one to a uniform strain.", "The Debye temperature is that of a Debye spectrum with the same mean frequency, and can lie far from the usual one, which rests on the sound waves.", "Wavevectors q are in the reciprocal axes of the conventional cell.", "The values leave out spin–orbit coupling.", "The remaining notes are on the crystal's structure and ground state.", "The gap in r²SCAN is typically 20 to 30% too narrow, by our tests."], "caution": "Some of these results are doubtful; see the notes after them.", "structure": {"cell": {"a": 5.92, "c": 15.01}, "sites": [["Ba", "3a", 0, 0, 0], ["Ba", "3a", 0, 0, 0.4925], ["Ti", "3a", 0, 0, 0.7446], ["Te", "3a", 0, 0, 0.2422], ["O", "9b", 0.1521, 0.8125, 0.842], ["O", "9b", 0.1506, 0.3578, 0.3545]], "relaxed_in": "r²SCAN", "starting_structure": "a calculated one from the Alexandria database"}, "values": {"has_imaginary_modes": false, "highest_frequency_cm-1": 794, "optical_frequencies_at_gamma_cm-1": [49, 49, 80, 100, 101, 101, 112, 120, 120, 210, 212, 212, 220, 220, 229, 294, 294, 317, 345, 345, 370, 441, 441, 554, 619, 619, 782], "highest_longitudinal_frequency_at_gamma_cm-1": 794, "frequencies_at_zone_boundary_cm-1": {"q = (0, 1/2, 1)": [43, 63, 74, 80, 81, 95, 102, 116, 126, 139, 147, 159, 181, 188, 228, 232, 261, 268, 290, 293, 326, 351, 385, 394, 447, 480, 531, 623, 725, 773], "q = (1/2, 0, 1/2)": [52, 60, 61, 77, 80, 91, 105, 118, 125, 136, 139, 158, 165, 180, 196, 207, 243, 259, 290, 306, 328, 340, 371, 373, 529, 562, 587, 599, 738, 774], "q = (0, 0, 3/2)": [56, 56, 74, 74, 86, 87, 91, 91, 126, 142, 142, 150, 150, 163, 191, 217, 221, 221, 308, 308, 330, 330, 371, 417, 528, 528, 585, 585, 683, 790]}, "dispersion_cm-1": {"(ζ, 0, 0)": {"ζ = 0": [0, 0, 0, 49, 51, 80, 99, 101, 103, 112, 120, 143, 210, 212, 213, 220, 229, 229, 294, 312, 317, 345, 351, 370, 441, 554, 589, 619, 734, 782], "ζ = 3/4*": [6, 52, 73, 83, 89, 93, 97, 110, 119, 133, 144, 148, 154, 189, 206, 222, 228, 255, 294, 306, 332, 335, 371, 393, 503, 525, 582, 587, 717, 781], "ζ = 3/2": [43, 63, 74, 80, 81, 95, 102, 116, 126, 139, 147, 159, 181, 188, 228, 232, 261, 268, 290, 293, 326, 351, 385, 394, 447, 480, 531, 623, 725, 773]}, "(ζ, ζ, 0)": {"ζ = 0": [0, 0, 0, 49, 51, 80, 99, 101, 103, 112, 120, 143, 210, 212, 213, 220, 229, 229, 294, 312, 317, 345, 351, 370, 441, 554, 589, 619, 734, 782], "ζ = 1/3*": [59, 63, 68, 80, 84, 91, 108, 117, 131, 138, 152, 155, 170, 178, 205, 221, 260, 271, 295, 303, 315, 342, 374, 388, 484, 534, 544, 620, 734, 773], "ζ = 1/2": [43, 63, 74, 80, 81, 95, 102, 116, 126, 139, 147, 159, 181, 188, 228, 232, 261, 268, 290, 293, 326, 351, 385, 394, 447, 480, 531, 623, 725, 773]}, "(0, 0, ζ)": {"ζ = 0": [0, 0, 0, 49, 49, 81, 100, 101, 101, 120, 120, 138, 211, 212, 212, 220, 220, 259, 294, 294, 340, 345, 345, 399, 441, 441, 619, 619, 670, 794], "ζ = 3/4*": [28, 33, 61, 67, 74, 92, 100, 100, 103, 127, 128, 138, 183, 187, 203, 220, 221, 242, 294, 295, 337, 343, 357, 409, 477, 487, 607, 608, 676, 792], "ζ = 3/2": [56, 56, 74, 74, 86, 87, 91, 91, 126, 142, 142, 150, 150, 163, 191, 217, 221, 221, 308, 308, 330, 330, 371, 417, 528, 528, 585, 585, 683, 790]}}, "density_of_states": {"bin_width_cm-1": 40, "percent_of_modes": [1, 12, 15, 12, 6, 8, 5, 7, 7, 6, 0, 1, 3, 4, 2, 3, 0, 1, 3, 3]}, "mean_frequency_cm-1": 273, "mean_frequency_by_element_cm-1": {"Ba": 93, "Ti": 327, "Te": 187, "O": 338}, "debye_temperature_of_the_mean_frequency_K": 523, "widest_gap_cm-1": 44, "branch_groups": [{"branches": 18, "range_cm-1": [0, 271], "kinetic_energy_percent": {"O": 45, "Ba": 33, "Te": 14}}, {"branches": 6, "range_cm-1": [284, 417], "kinetic_energy_percent": {"O": 82, "Ti": 14}}, {"branches": 4, "range_cm-1": [441, 626], "kinetic_energy_percent": {"O": 83, "Ti": 13}}, {"branches": 1, "range_cm-1": [670, 742], "kinetic_energy_percent": {"O": 83, "Ti": 14}}, {"branches": 1, "range_cm-1": [772, 794], "kinetic_energy_percent": {"O": 90}}], "zero_point_energy_meV_per_atom": 50.7, "vibrational_free_energy_meV_per_atom": {"50 K": 50, "100 K": 47, "200 K": 31, "298 K": 7, "600 K": -106, "1000 K": -313}, "vibrational_entropy_J_per_K_mol_atoms": {"50 K": 3.3, "100 K": 9.4, "200 K": 19.8, "298 K": 27.6, "600 K": 43.3, "1000 K": 55.7}, "isochoric_heat_capacity_J_per_K_mol_atoms": {"50 K": 5.9, "100 K": 11.8, "200 K": 18.0, "298 K": 20.9, "600 K": 23.7, "1000 K": 24.5}, "isochoric_specific_heat_at_298_K_J_per_g_K": 0.382, "mean_on_site_force_constant_N_per_m": {"Ba": 87, "Ti": 412, "Te": 389, "O": 146}, "rms_displacement_along_one_axis_at_298_K_Å": null, "rms_displacement_along_one_axis_at_0_K_Å": null, "rms_displacement_by_axis_at_298_K_Å": null}, "ground_state": {"method": "r²SCAN", "program": "dft", "energy_above_hull_meV_per_atom": 102, "magnetic_order": "none"}, "notes_on_the_results": {"notes": ["No mode is imaginary at the wavevectors that were calculated. Between them the interpolation dips to 26i cm⁻¹ in a few modes, which is probably its own error. Calculated directly at q = (1/5, 0, 4/5), where it gave 25i, the lowest mode is 27 cm⁻¹.", "The zone's boundary is listed only where a wave doubles the cell. The softest mode there has 54% of its kinetic energy on O and 40% on Ba. O moves furthest.", "The displacements are unsettled and may be far off, and the sums at 50 to 200 K are less sure than the rest, since they rest on the longest waves, which the interpolation makes too soft.", "The dispersion's lines are in the reciprocal axes of the conventional cell, and run from Γ up to the wave that doubles the primitive cell. A point with * is interpolated, which is least sure for the lowest branches, and can make a real mode imaginary. At ζ = 0 the longitudinal modes have their shift for that direction. Here the interpolation may well make the lowest modes too soft."]}, "run_times": {"this_property": ["r²SCAN single point, 22 runs (10 atoms): from 14 s to 32 s (both of those: 128 k-points) on 4 vCPUs, summing to 9.6 min.", "r²SCAN single point, 102 runs: from 7 s (20 atoms, 64 k-points) to 61 s (50 atoms, 30 k-points) on 16 vCPUs, summing to 38 min.", "r²SCAN DFPT permittivity and Born charges with their ground state (10 atoms, 4×4×4 k-mesh, further k-points of its own for the field's response): 11 s on 16 vCPUs (Intel Xeon).", "phonopy, phonon spectrum and thermal properties from given force constants (10 atoms): 6 s on 4 vCPUs (AMD EPYC).", "phonopy, phonon density of states from given force constants (10 atoms): 4 s on 4 vCPUs (AMD EPYC).", "phonopy, phonon dispersion from given force constants (10 atoms): 2 s on 4 vCPUs (AMD EPYC).", "Together these used 11 vCPU-hours."]}}